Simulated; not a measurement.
{"formula": "GdLuO3", "space_group": "Pnma", "property": "infrared spectrum", "method": {"name": "r²SCAN, from the harmonic vibrations at Γ and the Born charges, with those charges from Berry phases, and with the electronic permittivity in HSE06", "program": "dft", "known_error": "In our tests of r²SCAN on 200 measured infrared and Raman lines of 41 crystals, half of the frequencies were within 1.6% and nine in ten within 7%, soft ones worst, but no intensity was compared with a measurement; none of those tests was on a magnet."}, "notes": ["By symmetry, the optical modes are 7Ag + 5B1g + 7B2g + 5B3g, seen in Raman spectra alone; 9B1u + 7B2u + 9B3u, seen in infrared spectra alone; and 8Au, seen in neither.", "Only a few kinds of bond are examined in naming a mode's motion, so it may also stretch others.", "The lines are at their harmonic, transverse frequencies. Stability away from Γ wasn't calculated. Intensities are areas, averaged over directions and for a mole of the formula as it's written. A relative one has the largest as 100, and is null where symmetry forbids the line. Brackets give the direction of the field that is absorbed. Only the main shares of the kinetic energy are given.", "The remaining notes are on the crystal's structure and ground state.", "The gap in r²SCAN is typically 20 to 30% too narrow, by our tests.", "r²SCAN can choose the wrong magnetic order, or give one to a crystal that really has none."], "caution": "Some of these results are doubtful; see the notes after them.", "values": {"infrared_active_lines": 25, "strongest_line_cm-1": 340, "its_intensity_km_per_mol": 738, "total_intensity_km_per_mol": 4296, "highest_polar_longitudinal_frequency_cm-1": 644, "lines": [{"frequency_cm-1": 27, "symmetry": "B2u (∥ b)", "relative_intensity": 33, "raman_active": false, "kinetic_energy": "O 65%, Lu 20%, Gd 16%", "motion": "stretches Gd–O"}, {"frequency_cm-1": 52, "symmetry": "Au", "relative_intensity": null, "raman_active": false, "kinetic_energy": "O 46%, Lu 33%, Gd 21%"}, {"frequency_cm-1": 65, "symmetry": "B3u (∥ a)", "relative_intensity": 4, "raman_active": false, "kinetic_energy": "Gd 52%, Lu 38%"}, {"frequency_cm-1": 79, "symmetry": "B3g", "relative_intensity": null, "raman_active": true, "kinetic_energy": "Gd 81%, O 19%"}, {"frequency_cm-1": 85, "symmetry": "B1u (∥ c)", "relative_intensity": 4, "raman_active": false, "kinetic_energy": "Gd 58%, Lu 37%"}, {"frequency_cm-1": 94, "symmetry": "B1g", "relative_intensity": null, "raman_active": true, "kinetic_energy": "Gd 63%, O 37%"}, {"frequency_cm-1": 99, "symmetry": "Ag", "relative_intensity": null, "raman_active": true, "kinetic_energy": "Gd 88%"}, {"frequency_cm-1": 102, "symmetry": "Au", "relative_intensity": null, "raman_active": false, "kinetic_energy": "Lu 82%, Gd 16%"}, {"frequency_cm-1": 107, "symmetry": "B2u (∥ b)", "relative_intensity": 2, "raman_active": false, "kinetic_energy": "Lu 78%, Gd 18%"}, {"frequency_cm-1": 111, "symmetry": "B2g", "relative_intensity": null, "raman_active": true, "kinetic_energy": "Gd 97%"}, {"frequency_cm-1": 117, "symmetry": "Ag", "relative_intensity": null, "raman_active": true, "kinetic_energy": "Gd 81%, O 19%"}, {"frequency_cm-1": 121, "symmetry": "Au", "relative_intensity": null, "raman_active": false, "kinetic_energy": "Gd 58%, Lu 32%"}, {"frequency_cm-1": 128, "symmetry": "B1u (∥ c)", "relative_intensity": 22, "raman_active": false, "kinetic_energy": "Lu 40%, Gd 37%, O 23%"}, {"frequency_cm-1": 139, "symmetry": "B3u (∥ a)", "relative_intensity": 7, "raman_active": false, "kinetic_energy": "Gd 47%, Lu 46%"}, {"frequency_cm-1": 143, "symmetry": "Au", "relative_intensity": null, "raman_active": false, "kinetic_energy": "Lu 55%, O 45%"}, {"frequency_cm-1": 144, "symmetry": "B3u (∥ a)", "relative_intensity": 6, "raman_active": false, "kinetic_energy": "Lu 77%, O 16%"}, {"frequency_cm-1": 148, "symmetry": "B1u (∥ c)", "relative_intensity": 2, "raman_active": false, "kinetic_energy": "Lu 89%"}, {"frequency_cm-1": 152, "symmetry": "B2u (∥ b)", "relative_intensity": 18, "raman_active": false, "kinetic_energy": "Lu 78%, O 18%"}, {"frequency_cm-1": 152, "symmetry": "B2g", "relative_intensity": null, "raman_active": true, "kinetic_energy": "Gd 97%"}, {"frequency_cm-1": 178, "symmetry": "Au", "relative_intensity": null, "raman_active": false, "kinetic_energy": "Lu 91%"}, {"frequency_cm-1": 182, "symmetry": "B1g", "relative_intensity": null, "raman_active": true, "kinetic_energy": "O 70%, Gd 30%", "motion": "stretches Gd–O"}, {"frequency_cm-1": 199, "symmetry": "B1u (∥ c)", "relative_intensity": 43, "raman_active": false, "kinetic_energy": "O 51%, Lu 39%"}, {"frequency_cm-1": 200, "symmetry": "B2u (∥ b)", "relative_intensity": 9, "raman_active": false, "kinetic_energy": "Lu 72%, Gd 16%"}, {"frequency_cm-1": 204, "symmetry": "B3u (∥ a)", "relative_intensity": 19, "raman_active": false, "kinetic_energy": "Lu 49%, O 33%, Gd 19%"}, {"frequency_cm-1": 230, "symmetry": "B1u (∥ c)", "relative_intensity": 27, "raman_active": false, "kinetic_energy": "Lu 41%, Gd 40%, O 19%"}, {"frequency_cm-1": 233, "symmetry": "Ag", "relative_intensity": null, "raman_active": true, "kinetic_energy": "O 71%, Gd 29%", "motion": "stretches Gd–O"}, {"frequency_cm-1": 238, "symmetry": "B3u (∥ a)", "relative_intensity": 68, "raman_active": false, "kinetic_energy": "O 54%, Gd 23%, Lu 22%", "motion": "stretches Gd–O"}, {"frequency_cm-1": 263, "symmetry": "B3g", "relative_intensity": null, "raman_active": true, "kinetic_energy": "O 81%, Gd 19%", "motion": "stretches Gd–O"}, {"frequency_cm-1": 266, "symmetry": "B3u (∥ a)", "relative_intensity": 11, "raman_active": false, "kinetic_energy": "O 79%"}, {"frequency_cm-1": 287, "symmetry": "B2g", "relative_intensity": null, "raman_active": true, "kinetic_energy": "O 97%", "motion": "stretches Gd–O"}, {"frequency_cm-1": 294, "symmetry": "Ag", "relative_intensity": null, "raman_active": true, "kinetic_energy": "O 99%", "motion": "stretches Gd–O"}, {"frequency_cm-1": 326, "symmetry": "B1u (∥ c)", "relative_intensity": 8, "raman_active": false, "kinetic_energy": "O 97%"}, {"frequency_cm-1": 340, "symmetry": "B2u (∥ b)", "relative_intensity": 100, "raman_active": false, "kinetic_energy": "O 92%", "motion": "stretches Gd–O and Lu–O"}, {"frequency_cm-1": 342, "symmetry": "Au", "relative_intensity": null, "raman_active": false, "kinetic_energy": "O 95%", "motion": "stretches Gd–O and Lu–O"}, {"frequency_cm-1": 343, "symmetry": "B2g", "relative_intensity": null, "raman_active": true, "kinetic_energy": "O 99%"}, {"frequency_cm-1": 375, "symmetry": "B1u (∥ c)", "relative_intensity": 86, "raman_active": false, "kinetic_energy": "O 94%", "motion": "stretches Gd–O"}, {"frequency_cm-1": 382, "symmetry": "B1g", "relative_intensity": null, "raman_active": true, "kinetic_energy": "O 96%", "motion": "stretches Gd–O and Lu–O"}, {"frequency_cm-1": 383, "symmetry": "B3u (∥ a)", "relative_intensity": 43, "raman_active": false, "kinetic_energy": "O 96%", "motion": "stretches Gd–O"}, {"frequency_cm-1": 394, "symmetry": "Au", "relative_intensity": null, "raman_active": false, "kinetic_energy": "O 98%", "motion": "stretches Lu–O"}, {"frequency_cm-1": 414, "symmetry": "Ag", "relative_intensity": null, "raman_active": true, "kinetic_energy": "O 99%", "motion": "stretches Gd–O"}, {"frequency_cm-1": 428, "symmetry": "B3g", "relative_intensity": null, "raman_active": true, "kinetic_energy": "O 100%", "motion": "stretches Gd–O"}, {"frequency_cm-1": 430, "symmetry": "B2u (∥ b)", "relative_intensity": 4, "raman_active": false, "kinetic_energy": "O 99%", "motion": "stretches Lu–O"}, {"frequency_cm-1": 435, "symmetry": "B2g", "relative_intensity": null, "raman_active": true, "kinetic_energy": "O 99%", "motion": "stretches Gd–O"}, {"frequency_cm-1": 453, "symmetry": "B2u (∥ b)", "relative_intensity": 0, "raman_active": false, "kinetic_energy": "O 97%", "motion": "stretches Lu–O"}, {"frequency_cm-1": 455, "symmetry": "Ag", "relative_intensity": null, "raman_active": true, "kinetic_energy": "O 100%", "motion": "stretches Gd–O"}, {"frequency_cm-1": 464, "symmetry": "B3g", "relative_intensity": null, "raman_active": true, "kinetic_energy": "O 100%", "motion": "stretches Lu–O"}, {"frequency_cm-1": 471, "symmetry": "B3u (∥ a)", "relative_intensity": 33, "raman_active": false, "kinetic_energy": "O 98%", "motion": "stretches Lu–O"}, {"frequency_cm-1": 480, "symmetry": "B1u (∥ c)", "relative_intensity": 3, "raman_active": false, "kinetic_energy": "O 99%", "motion": "stretches Lu–O and Gd–O"}, {"frequency_cm-1": 489, "symmetry": "Au", "relative_intensity": null, "raman_active": false, "kinetic_energy": "O 98%", "motion": "stretches Lu–O"}, {"frequency_cm-1": 504, "symmetry": "B3u (∥ a)", "relative_intensity": 17, "raman_active": false, "kinetic_energy": "O 95%", "motion": "stretches Gd–O"}, {"frequency_cm-1": 514, "symmetry": "B1g", "relative_intensity": null, "raman_active": true, "kinetic_energy": "O 100%", "motion": "stretches Lu–O"}, {"frequency_cm-1": 525, "symmetry": "Ag", "relative_intensity": null, "raman_active": true, "kinetic_energy": "O 100%", "motion": "stretches Lu–O"}, {"frequency_cm-1": 529, "symmetry": "B2g", "relative_intensity": null, "raman_active": true, "kinetic_energy": "O 100%", "motion": "stretches Gd–O"}, {"frequency_cm-1": 530, "symmetry": "B1u (∥ c)", "relative_intensity": 11, "raman_active": false, "kinetic_energy": "O 98%", "motion": "stretches Gd–O and Lu–O"}, {"frequency_cm-1": 571, "symmetry": "B1g", "relative_intensity": null, "raman_active": true, "kinetic_energy": "O 97%", "motion": "stretches Lu–O"}, {"frequency_cm-1": 639, "symmetry": "B3g", "relative_intensity": null, "raman_active": true, "kinetic_energy": "O 100%", "motion": "stretches Lu–O"}, {"frequency_cm-1": 645, "symmetry": "B2g", "relative_intensity": null, "raman_active": true, "kinetic_energy": "O 100%", "motion": "stretches Lu–O"}]}, "structure": {"cell": {"a": 5.905, "b": 8.263, "c": 5.632}, "sites": [["Gd", "4c", 0.0563, 0.25, 0.4805], ["Lu", "4a", 0, 0, 0], ["O", "4c", 0.4319, 0.25, 0.6406], ["O", "8d", 0.191, 0.5742, 0.6874]], "relaxed_in": "r²SCAN", "starting_structure": "a calculated one from the Materials Project"}, "ground_state": {"method": "r²SCAN", "program": "dft", "energy_above_hull_meV_per_atom": 46, "magnetic_order": "antiferromagnetic"}, "notes_on_the_results": {"notes": ["The field's k-mesh was a little too coarse. So HSE06's response is corrected by half of the change that PBEsol shows from that mesh to a converged one, since HSE06's electronic permittivity changed by about that share in our tests. Uncorrected, the mean electronic permittivity is 4.00. In our tests HSE06's electronic permittivity was 5% below the measured one in MnO, and 7 to 25% below PBEsol+U's in four oxides.", "The second strongest line, at 375 cm⁻¹, is 86% as strong as the strongest, so a small error could make them change places.", "The Born charges, as means over directions and each element's atoms, are 3.92 for Gd, 3.83 for Lu and −2.58 for O. A line's dipole needn't follow from the mean Born charges, since their principal values run from −3.11 to −1.95 for O.", "The polar mode at 27 cm⁻¹ is so soft that a small error in the forces would move it far.", "The remaining notes are on the crystal's structure and ground state.", "Another structure of this formula, one built by analogy with a form of GdErO₃, in space group C2, lies 35 meV per atom below the crystal."]}, "run_times": {"this_property": ["r²SCAN finite-difference Γ-point phonons with their ground state (20 atoms, 36 k-points, spin-polarised): 14 min on 16 vCPUs (AMD EPYC).", "r²SCAN single point with Berry-phase polarisation, 5 runs (20 atoms, 48 k-points, spin-polarised): 3.5 to 4.0 min each on 4 vCPUs (AMD EPYC), summing to 19 min.", "r²SCAN single point with Berry-phase polarisation, 13 runs (20 atoms, 48 k-points, spin-polarised): 94 s to 2.0 min each on 16 vCPUs (AMD EPYC), summing to 23 min.", "HSE06 single point (20 atoms, 12 k-points, spin-polarised): 47 s on 16 vCPUs (AMD EPYC).", "HSE06 DFPT permittivity and Born charges with their ground state (20 atoms, 12 k-points, spin-polarised): 20 min on 16 vCPUs (AMD EPYC).", "PBEsol single point, 2 runs (20 atoms, spin-polarised): 25 s (36 k-points) and 93 s (150 k-points) on 4 vCPUs (AMD EPYC).", "PBEsol single point with band energies, 2 runs (20 atoms, 150 k-points, spin-polarised): 30 s (bands at 15 k-points) and 55 s (bands at 72 k-points) on 16 vCPUs (AMD EPYC).", "PBEsol DFPT permittivity and Born charges with their ground state, 2 runs (20 atoms, spin-polarised): 86 s (12 k-points) and 4.2 min (36 k-points, 144-point k-mesh for the field's response in a reduced basis) on 16 vCPUs (AMD EPYC).", "Together these used 19 vCPU-hours."]}}